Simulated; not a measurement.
{"formula": "Ba2AsSe3Br", "space_group": "Pnma", "property": "point defect", "of": {"defect": "F on Se's site", "site": ["Se", "8d", 0.209, 0.0017, 0.4175]}, "method": {"name": "HSE06 supercell at one k-point, with the atoms held where r²SCAN+rVV10 left them after a search in PBEsol, and corrected for its size", "program": "VASP 6.6.1, with our DFT code for the band gap and the permittivities, and pydefect 0.10.1 for the correction"}, "notes": ["Charges from +1 to −1 were calculated, in a supercell of 56 atoms whose images lie 12.3 Å apart. There, at one mean-value k-point, away from Γ, VASP relaxed twelve defect structures with PBEsol, and then, with r²SCAN+rVV10, the best at each charge that the defect held. A relaxation stops, often at its first step in the second functional, once it is predicted to gain under 4 meV more in the first or 8 meV in the second, and that gain is counted. One that runs out of steps may have up to 50 meV left. The size correction (after Kumagai and Oba) uses a static permittivity of 9 to 25 by axis. Of two sites it is on the one that is lowest at a charge of +1, by 0.09 eV in PBEsol. Its other charges were started only there, and on another site its levels may differ.", "Only the nearest neighbours are listed, so longer bonds may be left out.", "The remaining notes are on the crystal's structure and ground state.", "The gap in r²SCAN+rVV10 is typically 20 to 30% too narrow, by our tests."], "caution": "Some of these results are doubtful; see the notes after them.", "structure": {"cell": {"a": 12.281, "b": 7.091, "c": 9.993}, "sites": [["Ba", "4c", 0.1291, 0.25, 0.1421], ["Ba", "4c", 0.1592, 0.25, 0.6901], ["As", "4c", 0.4117, 0.25, 0.9715], ["Se", "4c", 0.395, 0.25, 0.2089], ["Se", "8d", 0.209, 0.0017, 0.4175], ["Br", "4c", 0.4479, 0.25, 0.6081]], "relaxed_in": "r²SCAN+rVV10", "starting_structure": "a calculated one from the Open Quantum Materials Database"}, "values": {"host_band_gap_eV": 2.59, "stable_charges": [1, 0, -1], "transition_levels": [{"charges": "+1/0", "above_valence_band_eV": 1.04, "below_conduction_band_eV": 1.55}, {"charges": "0/-1", "above_valence_band_eV": 1.59, "below_conduction_band_eV": 1.0}]}, "ground_state": {"method": "r²SCAN+rVV10", "program": "our DFT code", "energy_above_hull_meV_per_atom": 0, "magnetic_order": "none"}, "notes_on_the_results": {"notes": ["VASP then ran HSE06 on three of the defect's structures and on the perfect cell, with the atoms held. Those are the states that were stable in r²SCAN or might become so, and the hybrid hasn't tested any other charge. The valence-band top is the perfect cell's highest level, moved by r²SCAN's step from its k-point to the true top, and the gap of 2.6 eV is HSE06's by our DFT code.", "As the Fermi level rises through the gap, the defect's charge goes from +1 to 0, then −1. (+1/0) lies 1.04 eV above the valence-band top and 1.55 eV below the conduction-band bottom. (0/−1) lies 1.59 eV above the valence-band top and 1.00 eV below the conduction-band bottom.", "Counting from the valence-band top, the study from r²SCAN+rVV10's energies, in the same gap, has (+1/0) at 0.92 eV; (0/−1) at 1.51 eV.", "At a charge of +1, it has 1 As at 1.94 Å and 1 Ba at 2.82 Å, where Se had 1 As at 2.38 Å and 2 Ba at 3.31 Å (of which 1 Ba is now 3.86 Å away), and lies 0.8 Å off the site. At a charge of 0, with one unpaired electron and 65% of the atoms' spin on one As, it has 2 Ba at 2.50 Å, where Se had 1 As at 2.38 Å and 2 Ba at 3.31 Å (of which 1 Ba is now 3.72 Å away and 1 As is now 3.27 Å away), and lies 1.2 Å off the site. At a charge of −1, it has 3 Ba at 2.59 to 2.82 Å, where Se had 1 As at 2.38 Å and 2 Ba at 3.31 Å (of which 1 As is now 3.63 Å away), and lies 1.0 Å off the site, and one As atom has moved 1.0 Å away from the defect's site.", "HSE06 often makes so wide a gap too narrow, by a few tenths of an eV or, in the widest, by over 2 eV, so levels may lie further from one edge or both than is given, and one just inside the true gap may be missed."], "on_the_method": {"known_error": "Twenty donors' levels were 0.13 eV from measured ones on average, but the eight deeper than 0.1 eV were 0.3 off and the worst 1.2."}}, "run_times": {"this_property": ["Our DFT code, r²SCAN single point (28 atoms, 12 k-points): 19 s on 4 vCPUs (Intel Xeon).", "Our DFT code, r²SCAN single point (28 atoms, 54 k-points): 11 s on 16 vCPUs (AMD EPYC).", "Our DFT code, r²SCAN single point with band energies, 3 runs (28 atoms): from 14 s (24 k-points, bands at 4 k-points) to 52 s (12 k-points, bands at 49 k-points) on 16 vCPUs (Intel Xeon), summing to 99 s.", "Our DFT code, HSE06 single point with band energies (28 atoms, 12 k-points, bands at 3 k-points): 6.1 min on 32 vCPUs (Intel Xeon).", "Our DFT code, r²SCAN DFPT Γ-point phonons, permittivity and Born charges with their ground state (28 atoms, 24 k-points, 72-point k-mesh for the density and further k-points of its own for the field's response): 9.6 min on 16 vCPUs (Intel Xeon).", "Our DFT code, r²SCAN DFPT Γ-point phonons with their ground state (28 atoms, 72 k-points): 7.7 min on 16 vCPUs (Intel Xeon).", "pydefect, finite-size charge corrections, 12 runs: 2 to 3 s each on 4 vCPUs, summing to 29 s.", "Its runs, timed or not, include those on the perfect crystal, and the semilocal search for the defect's structures."]}}